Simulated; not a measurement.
{"formula": "RbYBe2Cl8", "space_group": "R-3", "property": "effective masses", "method": {"name": "r²SCAN+rVV10 without spin–orbit coupling or phonons, as the bare bands' conductivity masses, averaged over each edge's carriers at 300 K", "program": "The DFT code and BoltzTraP2 26.3.1"}, "notes": ["A carrier's mass is the harmonic mean over directions.", "The distance to the next band is the least at one k-point, among the states within 0.1 eV of the edge.", "Values are capped at 50 mₑ. A heavier mass is only rough, and the interpolation's noise can make it far too light.", "Coordinates of k are in the reciprocal axes of the conventional cell.", "The remaining notes are on the crystal's structure and ground state.", "The gap of a halide in r²SCAN+rVV10 is typically 25 to 35% too narrow, by our tests."], "caution": "Some of these results are doubtful; see the notes after them.", "values": {"electron_mass_mₑ": 3.5, "electron_masses_by_direction_mₑ": {"in the ab plane": 2.5, "along c": 23}, "electron_density_of_states_mass_mₑ": 9.0, "effective_density_of_conduction_states_at_300_K_per_cm3": 6.8e+20, "conduction_bottom_at": "zone-boundary point k = (0, 0.5, 1)", "distance_to_the_next_conduction_band_eV": 0.0, "hole_mass_mₑ": 6.6, "hole_masses_by_direction_mₑ": {"in the ab plane": 4.5, "along c": "over 50"}, "hole_density_of_states_mass_mₑ": 10, "effective_density_of_valence_states_at_300_K_per_cm3": 8.3e+20, "valence_top_at": "near k = (0.31, 0.33, 0.68)", "distance_to_the_next_valence_band_eV": 0.12}, "structure": {"cell": {"a": 6.126, "c": 26.789}, "sites": [["Rb", "3a", 0, 0, 0], ["Y", "3b", 0, 0, 0.5], ["Be", "6c", 0, 0, 0.2523], ["Cl", "6c", 0, 0, 0.3243], ["Cl", "18f", -0.0095, 0.3103, 0.2247]], "relaxed_in": "r²SCAN+rVV10", "starting_structure": "a calculated one from the Alexandria database"}, "ground_state": {"method": "r²SCAN+rVV10", "program": "dft", "energy_above_hull_meV_per_atom": 30, "magnetic_order": "none"}, "notes_on_the_results": {"notes": ["Holes, whose edge lies at a point near k = (0.31, 0.33, 0.68): 4.51 mₑ in the ab plane and 92 along c, with a harmonic mean of 6.61. Their density-of-states mass, with all bands and valleys, is 10.3 mₑ. At the edge's own wavevector, the next band lies 0.43 eV lower. Among the states within 0.1 eV of the edge, that vertical distance falls to about 0.12 eV."], "on_the_method": {"known_error": "We have no test on bands as narrow as its electrons' and holes', whose masses depend strongly on the functional, and whose real carriers often hop as small polarons."}}, "run_times": {"this_property": ["r²SCAN+rVV10 single point with band energies, 2 runs (12 atoms, 32 k-points): 7 s (bands at 35 k-points) and 7 s (bands at 1 k-point) on 4 vCPUs.", "r²SCAN+rVV10 single point with band energies, 4 runs (12 atoms, 32 k-points): from 7 s to 13 s (both of those: bands at 320 k-points) on 16 vCPUs, summing to 41 s.", "BoltzTraP2, band interpolation and Boltzmann transport (12 atoms, 6 bands, 526 irreducible k-points): 5 s on 4 vCPUs (AMD EPYC).", "Together these used 12 vCPU-minutes."]}}